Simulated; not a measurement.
{"formula": "CuInS2", "space_group": "I-42d", "property": "large polarons", "method": {"name": "r²SCAN, by Fröhlich's model and Feynman's solution of it, from the band masses, the Born charges and the vibrations at Γ", "program": "dft", "known_error": "In our tests on six simple semiconductors and halides, the electrons' coupling lay within 20% of the value that follows from measurements in five (listed by Devreese, arXiv:cond-mat/0004497) and was half of it in CuCl (whose measured phonon we took from memory), and holes, edges of d or f bands and compounds of Pb, Bi or Po weren't tested."}, "notes": ["Spin–orbit coupling is left out. Where an edge is made of the levels of In, other than s levels, it can change that carrier's mass severalfold, and the other values change with the mass.", "Masses are in electron masses, at the polar phonons' energy from each band edge, and α is the Fröhlich coupling. The model leaves out short-range forces, which can trap a carrier whatever its α.", "The remaining notes are on the crystal's structure and ground state.", "r²SCAN puts Cu's and Ag's filled d levels too high, so such a compound's gap is typically 0.6 to 1.1 eV too narrow, and can close."], "caution": "Some of these results are doubtful; see the notes after them.", "values": {"electron_frohlich_coupling": 0.148, "electron_polaron_binding_meV": 5.2, "electron_polaron_mass_m_e": 0.09, "hole_frohlich_coupling": 0.487, "hole_polaron_binding_meV": 17, "hole_polaron_mass_m_e": 1.1, "mean_longitudinal_polar_phonon_meV": 35}, "structure": {"cell": {"a": 5.521, "c": 11.132}, "sites": [["Cu", "4a", 0, 0, 0], ["In", "4b", 0, 0, 0.5], ["S", "8d", 0.2217, 0.25, 0.125]], "relaxed_in": "r²SCAN", "starting_structure": "a measured one from the Crystallography Open Database"}, "ground_state": {"method": "r²SCAN", "program": "dft", "energy_above_hull_meV_per_atom": 0, "magnetic_order": "none"}, "notes_on_the_results": {"notes": ["ε∞ is 9.21 and ε₀ is 12.1, and 1/ε∞ − 1/ε₀, as a mean over directions, is 0.0262. The longitudinal polar modes that screen most lie between 31 and 42 meV.", "Electrons, at Γ: the conductivity mass is 0.088, and α uses ⟨√m⟩² = 0.082. Summed over the polar modes, α is 0.15, and with a mean phonon of 35 meV the length √(ħ/2mω) is 36.3 Å. The polaron is bound by 5.2 meV, and its mass is 0.090.", "Holes, at Γ: the conductivity mass is 0.98, and α uses ⟨√m⟩² = 0.90, over 3 bands. Summed over the polar modes, α is 0.49, and with a mean phonon of 35 meV the length √(ħ/2mω) is 10.9 Å. The polaron is bound by 17.4 meV, and its mass is 1.1. By direction and band, the masses run from about 0.084 to 2.8 or more, so one mass stands for them only roughly.", "Each band within 0.12 eV of an edge is calculated out to 0.4 Å⁻¹ from it, and interpolated smoothly between the calculated directions. The conductivity mass is from the carriers' mean squared speed in those bands, by Boltzmann's weights. Their kT is set to two fifths of the phonons' energy, so that a parabolic band's current would be carried at that energy.", "For the coupling and the range of masses, a band is taken as a parabola in each direction, which understates α and the polaron's mass where it flattens further out. Where it doesn't reach the phonons' energy, the parabola is fitted where it comes nearest to that, and is rough. In the coupling, a split-off band counts by its Boltzmann factor at 300 K, or is left out if it's over 0.04 eV away and flat in some direction. A polaron's mass is the conductivity mass times the factor that Feynman's whole solution gives for the ellipsoid that best fits its band.", "With so narrow a calculated gap, ε∞ and a light band's mass can be far off, and the polarons' values with them."]}, "run_times": {"this_property": ["r²SCAN DFPT Γ-point phonons, permittivity and Born charges with their ground state (8 atoms, 245 k-points): 17 min on 16 vCPUs (AMD EPYC).", "r²SCAN DFPT permittivity and Born charges with their ground state (8 atoms, 972 k-points, 7,200-point k-mesh for the field's response in a reduced basis): 9.3 min on 32 vCPUs (AMD EPYC).", "r²SCAN single point with band energies (8 atoms, 147 k-points, bands at 49 k-points): 26 s on 4 vCPUs (AMD EPYC).", "Together these used 9.5 vCPU-hours."]}}